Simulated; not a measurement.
{"formula": "Tl3BiPu3Se8", "space_group": "R-3m", "property": "magnetic ground state among collinear orders", "method": {"name": "r²SCAN+rVV10", "program": "dft", "known_error": "On compounds of Ce, Yb and the actinides in our tests, it told rightly whether a magnet has a net moment or is an antiferromagnet in 29 of 41, and gave moments to 30 of 43 that have no magnetic order."}, "notes": ["The moments are spins alone, and a site's is that within a sphere whose radius is about 0.4 of its atom's shortest bond.", "A label such as Se1 counts that element's sites, in the structure's order.", "The values with spin–orbit coupling rest on a further run, with no atom moved and the spins started along c. All the others leave it out. A small change in an actinide's spin doesn't show that the coupling matters little.", "A partly filled 5f shell has several states in r²SCAN, and a calculation can end in one that is up to 0.1 eV per atom above the lowest, with another gap and another ranking of the magnetic orders.", "The moments on plutonium are the spins alone, without the orbital moment, which opposes the spin and is usually as large or larger. The real moments on plutonium, and their order, may be quite different, or they may vanish. With five 5f electrons plutonium's real moment is about 1 μB at most, and with six it is zero, so a larger spin here doesn't mean a larger real moment.", "r²SCAN+rVV10 can give a metal moments that are too large, or that the real one lacks, and can choose the wrong order."], "caution": "Some of these results are doubtful; see the notes after them.", "values": {"magnetic_order": "antiferromagnetic", "kind_of_order_is_decided_in_this_method": false, "net_moment_μB_per_formula_unit": 0.0, "site_moments_μB": {"Pu": [4.62, -4.62], "Se1": [0.09, -0.09], "Se2": [0.07, -0.07]}, "with_spin_orbit": {"sizes_of_spin_moments_μB": {"Pu": 4.43}}, "without_it_on_the_same_k_points": {"sizes_of_spin_moments_μB": {"Pu": 4.62}}, "list_of_orders": [{"order": "the ground state's order (spins opposed in none of the Pu–Pu pairs at 4.21 Å, none at 7.29 Å and all at 7.97 Å)", "energy_meV_per_magnetic_atom": -2.7}, {"order": "parallel spins", "energy_meV_per_magnetic_atom": 0}, {"order": "spins opposed in 2/3 of the Pu–Pu pairs at 4.21 Å, 2/3 at 7.29 Å and 2/3 at 7.97 Å", "energy_meV_per_magnetic_atom": 11.0}, {"order": "spins opposed in 2/3 of the Pu–Pu pairs at 4.21 Å, 1/3 at 7.29 Å and 2/3 at 7.97 Å", "energy_meV_per_magnetic_atom": 18.4}]}, "structure": {"cell": {"a": 8.418, "c": 22.76}, "sites": [["Tl", "9d", 0.5, 0, 0.5], ["Bi", "3a", 0, 0, 0], ["Pu", "9e", 0.5, 0, 0], ["Se", "6c", 0, 0, 0.2645], ["Se", "18h", 0.1617, 0.8383, 0.5966]], "relaxed_in": "r²SCAN+rVV10", "starting_structure": "a calculated one from the Alexandria database"}, "ground_state": {"method": "r²SCAN+rVV10", "program": "dft", "energy_above_hull_meV_per_atom": 29}, "notes_on_the_results": {"notes": ["By their coarse meshes of k-points, the list's energies can be several meV off.", "The magnetic order is undecided, since the lowest states are too close to rank with confidence. One of them has a net moment of 14.0 μB per formula unit, and the values are for another. Spins are parallel out to 7.29 Å, and opposed in all of the Pu–Pu pairs at 7.97 Å and in none at 8.42 Å. The spins form alternating (001) layers, 7.6 Å apart.", "This is the lowest state found from five collinear starts. The list's distances and energies, per Pu, are from rougher runs with fewer k-points, on the structure relaxed from parallel spins. With the full k-points, and relaxed only where that promised a gain, this state lies 2.3 meV per Pu below parallel spins. Relaxing this order promised next to no gain, so its structure is the one to which the parallel start relaxed. The list leaves out further states, from +20 up.", "The ground state's Fermi level lies about 0.1 eV above a gap of about 0.4 eV, with 4 electrons between them for every 30 atoms. r²SCAN puts the filled 5f levels of plutonium too high and the empty ones too low, which can close a gap."]}}